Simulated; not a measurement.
{"formula": "SrAl3", "space_group": "P6_3/mmc", "property": "optical response and colour of a metal", "method": {"name": "r²SCAN", "program": "dft", "known_error": "In our tests on 21 metals, its reflectance near 633 nm missed the measured one by 4 percentage points in the median, but by 19 to 28 in copper, TiN and AuAl₂, and in an earlier test by 38 in VN."}, "notes": ["The spectrum is that of independent particles, without local fields or spin–orbit coupling. The free electrons' damping isn't calculated, but taken as 0.1 eV. The transitions between bands are smeared by 0.1 eV, and their lifetimes, which would smooth peaks and dips, are left out.", "A reflectance is a flat surface's at normal incidence, and the colour is that of its mirror reflection in daylight. They and ε are means over polarisations. The film is free-standing and has that mean ε, and the sunlight is AM1.5G. The sphere is far smaller than the wavelength, and a value for a range is a mean over photon energy. The dip is the lowest clear local minimum from 390 to 750 nm, and its place is only rough.", "The lowest plasmon is taken as the first energy at which ε₁ rises through zero with an ε₂ under 2, or under 5 if that zero is sharp. The strongest peak of energy loss can lie far higher. Over 8 eV ε₁ often grazes zero, so the plasmon can be many eV wide, and another zero could have counted. Its energy hasn't been tested against measurement."], "values": {"unscreened_plasma_energy_of_free_electrons_eV": 4.97, "least_unscreened_plasma_energy_over_polarisations_eV": 3.64, "polarisation_of_plasmon_and_onset": "along c", "lowest_plasmon_eV": 12.3, "interband_onset_eV": null, "reflectance_percent": {"450 nm": 60, "550 nm": 56, "633 nm": 60, "650 nm": 59}, "permittivity_at_633_nm": {"ε1": -3.9, "ε2": 22}, "dip_in_reflectance": {"wavelength_nm": 520, "reflectance_percent": 54}, "interband_ε2": {"0.5 eV": 76, "0.75 eV": 26, "1 eV": 14, "1.25 eV": 12, "1.5 eV": 14, "2 eV": 21, "3 eV": 12, "5 eV": 4.5}, "plasmonic_quality_−ε1/ε2_at_633_nm": 0.18, "colour_CIELAB": {"L*": 80, "a*": 4, "b*": -2, "C*": 5}, "sunlight_absorbed_by_an_opaque_piece_percent": 38, "daylight_through_a_10_nm_film_percent": 25, "width_of_hyperbolic_range_eV": 0.0, "absorption_of_a_small_sphere_in_water_um2_per_um3": {"400 to 700 nm": 14, "700 to 1350 nm": 6.6}, "mean_interband_ε2_from_800_to_2500_nm": 22}, "structure": {"cell": {"a": 7.03, "c": 4.543}, "sites": [["Sr", "2c", "1/3", "2/3", 0.25], ["Al", "6h", 0.869, 0.738, 0.25]], "relaxed_in": "r²SCAN", "starting_structure": "a calculated one from the Open Quantum Materials Database"}, "ground_state": {"method": "r²SCAN", "program": "dft", "energy_above_hull_meV_per_atom": 86, "magnetic_order": "none"}, "notes_on_the_results": {"notes": ["The free electrons' plasma energy is 4.97 eV (3.6 across c and 6.9 along c). The plasmon is given for light polarised along c, where the crystal conducts best. With the transitions between bands, the lowest plasmon lies at 12.30 eV, where that polarisation's ε₁ rises through zero and ε₂, with the free electrons' part, is 0.16.", "Up to 8 eV, the mean ε₂ of the transitions between bands has a local peak of 23 at 1.9 eV. For light polarised along c, the ε₂ of the transitions between bands is already over 1 at 0.3 eV, the lowest energy that is looked at, so no onset is given. A clear window, in which it stays under 1 just above the plasmon, is looked for only where the plasmon lies under 5 eV.", "At 633 nm, by axis, ε is 2.7 + 22i across c and −17 + 22i along c. Depending on the polarisation, it reflects 53% across c and 72% along c, a contrast of 19 points.", "Between 0.5 and 5 eV, a small sphere of it in water absorbs with its most prominent peak at 1.40 eV, where its cross-section for each volume is 8.3 μm² per μm³ and ε is 2.6 + 12i for the polarisation that absorbs most. By 5 eV that cross-section has risen further, to 115. The sphere's plasmon needs ε₁ near −3.5 and a small ε₂.", "From 1.32 eV to 2.09 eV, ε₁ is negative for one polarisation and positive for another, and that is the widest of several such stretches. But to count as hyperbolic it has to be larger in size than ε₂ in both, and no such range is 0.05 eV wide. Within that stretch it comes nearest at 1.56 eV, where ε is 7.0 + 14i across c and −11 + 22i along c.", "The remaining notes are on the crystal's structure and ground state.", "Another structure of this formula, one from Alexandria in space group P6_3/mmc too but with its atoms arranged differently, lies 41 meV per atom below the crystal."]}, "run_times": {"this_property": ["r²SCAN single point with independent-particle optics (8 atoms, 360 k-points, 86 bands, k·p interpolation between the k-points): 62 s on 4 vCPUs (Intel Xeon)."]}}